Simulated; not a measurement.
{"material": "amorphous SiO₂/largely crystalline HfO₂ with an oxide layer of 50% Ba and 50% Th", "family": "dipole layers between amorphous silica and largely crystalline hafnia", "design": {"dopant": "Ba", "codopant": "Th", "share": 50}, "added_cations_1e14_per_cm2": {"Ba": 3.63, "Th": 3.63}, "method": "Learned potentials made this structure. NEP89 quenched the two films, and PET-MAD relaxed them, and then, with every mass set to 25 u, melted the middle of the stack at 5000 K, held it at 3200 K for 4.5 ps, cooled it to 1400 K in 9 ps and then to 100 K, and relaxed it. r²SCAN at 500 eV (PAW, Γ point, dipole correction) then relaxed it for up to 12 steps, towards 0.12 eV/Å. Atoms tagged 0 stayed where the potentials put them, and those tagged 2 moved as one body. The undoped stacks' and crystalline oxides' values were calculated beforehand in the DFT code, with the same PAW files. A threshold shift is the vacuum step of a blank, which is the same stack with a layer of HfO₂, less this stack's.", "check_against_measurements": "This method missed its check: for six elements, differences between mean shifts were 0.32 V off, where 0.25 was allowed and predicting no change gives 0.44. That supports a large change's direction, and not its size. The other quantities are unchecked. No measured shift was compared for Ba. No measured shift was compared for Th.", "limits": "There is no silicon channel, gate metal or fixed charge, and the layer was put at the interface by hand. The potentials have no explicit long-range electrostatics. PET-MAD's energies favour large dipoles more than r²SCAN's do, so it probably exaggerates differences between layers. The slab's free faces can set its gap. The melt's height is fixed by an assumed volume for each oxide, which the added thickness mostly repeats.", "note": "This is one small glass. Its step scatters from glass to glass by 0.6 to 1.2 V, depending on the layer, so only the mean of many is a prediction. A state's shares are as the DFT code divides it among the atoms, and another division would give other shares.", "zero_of_the_shifts": "The blank only adds HfO₂ to HfO₂, which should shift nothing, yet its vacuum step lies 0.26 ± 0.05 V from that of the stack with no layer, for an unknown cause. So the zero of these shifts is unsure by about that much, and those from the blank were mostly more negative than the measured ones.", "threshold_shift_of_all_cells_V": {"mean": -1.018, "standard_error": 0.074, "cells": 128, "mean_from_the_stack_with_no_layer": -0.753}, "r2SCAN": {"vacuum_step_hafnia_less_silica_eV": -0.602, "slab_gap_eV": 4.434, "highest_filled_state_shares": {"O": 0.95, "Si": 0.0, "Hf": 0.04, "Th": 0.01, "Ba": 0.01}, "lowest_empty_state_shares": {"O": 0.57, "Si": 0.05, "Hf": 0.12, "Th": 0.08, "Ba": 0.18}, "threshold_shift_V": -1.256, "largest_force_left_eV_per_angstrom": 0.405, "dopants": {"Ba": {"effective_coordination_number": 5.7, "oxygen_bond_angstrom": 2.718, "share_of_its_oxygens_on_Si": 0.68, "share_of_its_oxygens_on_Hf": 0.42}, "Th": {"effective_coordination_number": 5.68, "oxygen_bond_angstrom": 2.338, "share_of_its_oxygens_on_Si": 0.37, "share_of_its_oxygens_on_Hf": 0.53}}, "Si_O_Si_bridges": 41, "oxygens_on_one_Si": 14, "O_O_bonds": 0}, "structure_from_the_learned_potentials": {"cell_angstrom": [10.5, 10.5, 30.0], "elements": "O O Si O Si O O O O O Si Si O O O O O O O Si O O Si O O O O O Si O O O O Si O Si O Si O O Si O O O Si O O O Si O Si Si Si Si Si O O O O O O O O O Si Si Si Si O Si O Si Hf O O O Hf Hf O O O O O O Hf Hf O O O O O O O O O O O O O O O Hf Hf O O Hf Hf O O Hf Hf O O O Hf O O Hf Hf Hf O Hf O O O O O Hf O O Hf Hf O Hf O O O O Hf Hf O O Hf Hf Th Th O Ba O O O O O Ba Th O O Th Ba O O O O Ba", "tags": "00010011011110000011101100110101000001010110010010111111110011111000000011221221212122212111122122222211211112222122112211212112221121111212111211111111111111111111", "positions_angstrom": [[3.497, 2.172, 6.414], [4.709, 10.22, 8.741], [0.591, 2.062, 8.776], [7.399, 2.563, 9.431], [2.102, 1.363, 6.424], [1.678, 7.81, 5.316], [0.876, 2.051, 10.385], [4.068, 7.507, 14.367], [9.574, 1.588, 8.432], [8.398, 0.59, 10.768], [6.723, 3.959, 9.879], [8.842, 5.45, 11.72], [5.406, 3.83, 10.837], [1.025, 2.388, 5.759], [9.637, 4.157, 6.507], [4.038, 8.484, 5.968], [7.383, 0.137, 8.383], [5.687, 0.768, 6.574], [4.456, 8.123, 11.144], [3.252, 6.095, 14.005], [9.895, 6.101, 10.638], [10.448, 8.305, 9.049], [4.698, 0.993, 9.729], [7.772, 4.679, 10.834], [1.365, 6.654, 7.697], [8.922, 6.267, 8.128], [8.274, 7.996, 10.288], [2.275, 7.854, 9.99], [2.509, 8.99, 6.074], [1.484, 7.611, 16.657], [2.26, 10.498, 5.549], [2.904, 3.415, 11.489], [4.19, 7.248, 8.345], [8.236, 1.189, 9.251], [9.948, 6.637, 5.781], [6.011, 10.142, 7.715], [7.526, 5.428, 6.087], [3.809, 7.261, 9.957], [5.747, 3.474, 6.489], [3.704, 5.673, 10.274], [4.978, 2.168, 7.028], [8.034, 6.677, 12.521], [9.476, 4.451, 12.796], [4.911, 2.234, 8.672], [9.001, 5.64, 6.636], [7.026, 9.246, 12.136], [5.216, 6.1, 6.449], [1.629, 1.094, 7.973], [2.271, 1.941, 11.28], [0.963, 3.523, 8.136], [7.076, 0.35, 11.798], [9.377, 7.133, 9.45], [9.78, 0.084, 17.226], [4.052, 4.567, 11.383], [8.285, 8.226, 11.928], [4.182, 5.31, 12.826], [3.217, 5.083, 15.237], [1.861, 6.724, 13.419], [6.573, 4.87, 8.542], [2.074, 9.091, 7.627], [10.3, 3.001, 14.798], [3.26, 0.994, 10.412], [2.032, 1.071, 12.596], [7.359, 1.155, 13.127], [9.31, 4.231, 14.469], [6.244, 4.941, 6.935], [4.938, 7.596, 6.977], [1.471, 7.997, 8.622], [6.199, 8.6, 7.249], [1.042, 6.544, 6.098], [1.518, 5.007, 5.814], [0.704, 3.779, 6.534], [8.096, 6.308, 19.275], [4.572, 5.174, 21.065], [6.351, 6.564, 22.869], [9.851, 4.041, 22.679], [6.284, 3.7, 20.551], [8.101, 5.449, 23.161], [8.097, 9.328, 24.614], [0.732, 0.761, 17.085], [6.351, 4.04, 22.677], [9.744, 5.083, 18.945], [2.85, 6.564, 22.87], [4.638, 7.866, 20.914], [4.6, 5.45, 23.161], [1.099, 0.202, 23.146], [8.104, 6.889, 24.681], [9.854, 2.317, 19.098], [9.85, 1.321, 22.861], [3.309, 7.826, 18.74], [1.095, 5.172, 20.938], [2.733, 10.386, 19.046], [9.808, 5.675, 15.082], [4.598, 9.329, 24.618], [4.6, 6.888, 24.684], [9.304, 9.254, 16.381], [6.348, 9.292, 22.665], [4.599, 4.075, 24.63], [9.851, 6.567, 22.859], [4.598, 1.633, 24.675], [9.851, 9.295, 22.663], [6.351, 8.039, 24.251], [2.781, 3.86, 20.526], [4.698, 10.437, 20.777], [2.85, 9.29, 22.664], [7.399, 8.651, 17.379], [1.08, 1.202, 19.358], [8.087, 7.842, 20.823], [8.111, 5.154, 21.008], [1.099, 5.449, 23.159], [9.851, 8.037, 24.246], [1.101, 4.076, 24.631], [1.1, 1.633, 24.677], [1.006, 10.442, 20.989], [2.85, 8.038, 24.252], [2.849, 1.316, 22.859], [7.808, 6.753, 17.174], [4.397, 1.24, 19.097], [9.85, 2.783, 24.259], [6.35, 2.782, 24.257], [4.4, 0.703, 17.116], [9.824, 8.966, 20.55], [8.099, 4.075, 24.633], [2.705, 2.442, 18.814], [2.848, 4.04, 22.676], [6.282, 5.093, 19.082], [6.288, 2.188, 18.947], [4.598, 0.2, 23.145], [1.095, 6.888, 24.681], [6.35, 1.316, 22.863], [8.066, 1.242, 19.317], [2.939, 9.025, 20.503], [8.1, 1.633, 24.679], [4.666, 6.418, 19.47], [8.148, 10.439, 20.988], [8.417, 0.986, 17.177], [7.757, 3.95, 14.832], [1.099, 9.328, 24.617], [9.862, 3.817, 20.551], [8.1, 0.203, 23.146], [8.037, 2.676, 20.779], [5.856, 8.709, 16.255], [6.404, 9.012, 20.582], [2.85, 2.782, 24.255], [0.257, 7.669, 14.782], [3.281, 9.27, 12.805], [3.029, 5.191, 18.961], [6.446, 6.124, 14.987], [1.174, 7.971, 20.47], [5.752, 0.797, 10.948], [9.829, 10.273, 18.907], [6.839, 10.045, 18.848], [1.136, 2.652, 20.808], [1.985, 3.012, 16.04], [1.129, 6.57, 18.673], [9.561, 8.747, 12.784], [1.774, 9.351, 14.489], [3.591, 9.248, 16.287], [10.027, 0.974, 13.169], [9.603, 7.715, 18.901], [4.314, 10.245, 14.366], [4.489, 2.684, 20.648], [6.319, 7.643, 18.99], [6.51, 1.639, 15.473]]}, "structure_after_r2SCAN": {"cell_angstrom": [10.5, 10.5, 30.0], "elements": "O O Si O Si O O O O O Si Si O O O O O O O Si O O Si O O O O O Si O O O O Si O Si O Si O O Si O O O Si O O O Si O Si Si Si Si Si O O O O O O O O O Si Si Si Si O Si O Si Hf O O O Hf Hf O O O O O O Hf Hf O O O O O O O O O O O O O O O Hf Hf O O Hf Hf O O Hf Hf O O O Hf O O Hf Hf Hf O Hf O O O O O Hf O O Hf Hf O Hf O O O O Hf Hf O O Hf Hf Th Th O Ba O O O O O Ba Th O O Th Ba O O O O Ba", "tags": "00010011011110000011101100110101000001010110010010111111110011111000000011221221212122212111122122222211211112222122112211212112221121111212111211111111111111111111", "positions_angstrom": [[3.497, 2.172, 6.414], [4.709, 10.22, 8.741], [0.591, 2.062, 8.776], [7.388, 2.552, 9.322], [2.102, 1.363, 6.424], [1.678, 7.81, 5.316], [0.873, 2.065, 10.366], [3.925, 7.516, 14.01], [9.574, 1.588, 8.432], [8.365, 0.6, 10.756], [6.836, 3.951, 9.864], [8.781, 5.555, 11.708], [5.515, 3.88, 10.794], [1.025, 2.388, 5.759], [9.637, 4.157, 6.507], [4.038, 8.484, 5.968], [7.383, 0.137, 8.383], [5.687, 0.768, 6.574], [4.608, 7.919, 11.034], [3.26, 6.02, 13.786], [9.795, 6.241, 10.631], [10.448, 8.305, 9.049], [4.658, 1.005, 9.714], [7.996, 4.419, 10.886], [1.365, 6.654, 7.697], [8.922, 6.267, 8.128], [8.075, 8.048, 10.037], [2.312, 7.866, 9.984], [2.509, 8.99, 6.074], [1.602, 7.724, 15.97], [2.26, 10.498, 5.549], [2.999, 3.371, 11.373], [4.19, 7.248, 8.345], [8.236, 1.189, 9.251], [9.948, 6.637, 5.781], [6.011, 10.142, 7.715], [7.526, 5.428, 6.087], [3.816, 7.152, 9.908], [5.747, 3.474, 6.489], [3.62, 5.568, 10.14], [4.978, 2.168, 7.028], [7.617, 6.662, 12.198], [9.609, 5.164, 13.034], [4.911, 2.234, 8.672], [9.001, 5.64, 6.636], [6.818, 9.302, 11.972], [5.216, 6.1, 6.449], [1.629, 1.094, 7.973], [2.248, 1.963, 11.263], [0.963, 3.523, 8.136], [7.026, 0.411, 11.763], [9.303, 7.205, 9.397], [10.015, -0.166, 16.493], [4.111, 4.535, 11.259], [7.979, 8.21, 11.684], [4.304, 5.234, 12.699], [3.396, 5.089, 15.093], [1.837, 6.273, 13.084], [6.573, 4.87, 8.542], [2.074, 9.091, 7.627], [10.543, 2.951, 14.377], [3.212, 0.921, 10.423], [1.989, 1.254, 12.639], [7.372, 1.172, 13.088], [9.682, 4.292, 14.579], [6.244, 4.941, 6.935], [4.938, 7.596, 6.977], [1.471, 7.997, 8.622], [6.199, 8.6, 7.249], [1.042, 6.544, 6.098], [1.518, 5.007, 5.814], [0.704, 3.779, 6.534], [8.343, 6.125, 18.368], [4.85, 4.956, 20.216], [6.583, 6.309, 22.026], [10.083, 3.786, 21.836], [6.556, 3.549, 19.704], [8.332, 5.193, 22.318], [8.328, 9.073, 23.772], [0.971, 0.492, 16.283], [6.583, 3.784, 21.834], [9.914, 4.801, 18.113], [3.082, 6.308, 22.027], [4.853, 7.612, 20.07], [4.832, 5.194, 22.318], [1.331, -0.054, 22.304], [8.336, 6.634, 23.838], [10.102, 2.036, 18.32], [10.082, 1.065, 22.018], [3.628, 7.618, 17.802], [1.301, 4.89, 20.096], [3.007, 10.127, 18.195], [10.565, 5.412, 15.412], [4.83, 9.074, 23.775], [4.832, 6.633, 23.841], [9.5, 9.104, 15.561], [6.579, 9.037, 21.822], [4.83, 3.82, 23.787], [10.082, 6.311, 22.016], [4.83, 1.378, 23.832], [10.082, 9.04, 21.82], [6.583, 7.783, 23.408], [3.009, 3.63, 19.704], [4.901, 10.185, 20.036], [3.082, 9.034, 21.821], [7.503, 8.648, 16.576], [1.346, 0.98, 18.578], [8.335, 7.616, 19.916], [8.291, 4.95, 20.143], [1.331, 5.194, 22.316], [10.082, 7.781, 23.403], [1.333, 3.82, 23.788], [1.332, 1.377, 23.834], [1.278, 10.144, 20.143], [3.082, 7.783, 23.409], [3.081, 1.06, 22.016], [8.078, 6.795, 16.299], [4.711, 1.03, 18.411], [10.082, 2.527, 23.416], [6.582, 2.526, 23.414], [4.63, 0.727, 16.444], [10.148, 8.624, 19.709], [8.331, 3.82, 23.79], [2.942, 2.204, 18.073], [3.08, 3.784, 21.833], [6.507, 4.906, 18.149], [6.577, 2.057, 18.156], [4.83, -0.056, 22.302], [1.327, 6.632, 23.838], [6.582, 1.061, 22.02], [8.307, 1.016, 18.612], [3.155, 8.739, 19.67], [8.332, 1.378, 23.836], [4.899, 6.186, 18.606], [8.356, 10.183, 20.176], [8.627, 0.716, 16.454], [8.129, 4.1, 14.941], [1.33, 9.072, 23.774], [10.103, 3.586, 19.727], [8.332, -0.053, 22.303], [8.282, 2.459, 20.014], [5.938, 8.585, 15.55], [6.62, 8.774, 19.769], [3.082, 2.526, 23.412], [0.209, 7.408, 14.183], [3.282, 9.303, 12.373], [3.26, 4.97, 18.162], [6.342, 5.984, 14.624], [1.468, 7.651, 19.559], [5.7, 0.912, 10.94], [10.046, 9.987, 18.127], [6.867, 9.961, 18.104], [1.372, 2.382, 20.031], [2.459, 2.574, 15.12], [1.317, 6.201, 17.591], [9.323, 8.578, 12.479], [1.466, 9.134, 13.564], [3.608, 9.145, 15.884], [10.046, 0.635, 13.215], [9.938, 7.404, 18.065], [4.087, 10.291, 13.998], [4.76, 2.49, 19.86], [6.546, 7.473, 18.137], [6.663, 1.984, 15.356]]}, "run_times": ["melt and quench of 2 cells with the learned potential PET-MAD, 64 runs (164 atoms): 2,105 to 6,146 s each on 4 vCPUs (AMD EPYC, Intel Xeon).", "r²SCAN relaxation, 128 runs (164 atoms): 163 to 2,644 s each on 16 vCPUs (AMD EPYC, Intel Xeon).", "HSE06 single point, 4 runs (164 atoms): 470 to 730 s each on 16 vCPUs (AMD EPYC, Intel Xeon)."]}